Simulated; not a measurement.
{"formula": "Cs2NaCmCl6", "space_group": "Fm-3m", "property": "relaxed structure and formation energy", "method": {"name": "r²SCAN+rVV10", "program": "dft", "known_error": "On compounds of Pa to Cm in our tests, with or without rVV10, it missed over 50 measured formation enthalpies by 0.07 to 0.08 eV per atom and 147 volumes by 2.2% on average."}, "notes": ["DFT took every step of the relaxation. No distortion of lower symmetry was looked for, except any that an order of spins or orbitals brings, so the crystal may be unstable against one.", "The values with spin–orbit coupling rest on a further run, with no atom moved and the spins started along c. All the others leave it out. With Pa to Cm we haven't tested the coupling's effect on the formation energy against measurement, and it can differ much between functionals and between programs.", "The hull is built from a list of measured and predicted phases of these elements, in the same method. Most of those were relaxed by a learned potential and then loosely by DFT, which in a few left the potential's cell as it was.", "In our tests the cohesive energies of Th to Cm missed by up to 1 eV per atom.", "The density takes Cm's mass number as 247.", "Our list of phases has no other structure of this formula, so none was compared.", "Nearly all the compounds of Cm from which the hull is built are copies of like elements' compounds, so a missing competing phase is likelier than usual.", "Curium has no stable isotope, so this crystal is radioactive.", "The gap of a halide in r²SCAN+rVV10 is typically 25 to 35% too narrow, by our tests.", "With spin–orbit coupling a gap in r²SCAN+rVV10 is usually too narrow, so it needn't be nearer the real one than the gap without.", "r²SCAN+rVV10 can choose the wrong magnetic order, or give one to a crystal that really has none."], "caution": "Some of these results are doubtful; see the notes after them.", "values": {"formation_energy_eV_per_atom": -2.473, "energy_above_hull_meV_per_atom": 0, "cohesive_energy_eV_per_atom": 3.94, "band_gap_eV": 4.11, "gap_is_direct": false, "least_direct_gap_eV": 4.66, "density_g_per_cm3": 4.0, "volume_Å3_per_atom": 31.09, "magnetic_order": "ferromagnetic", "kind_of_order_is_decided_in_this_method": false, "net_moment_μB_per_formula_unit": 7.0, "formation_energy_with_spin_orbit_eV_per_atom": -2.466, "band_gap_with_spin_orbit_eV": 3.6, "dimensions_of_bonding": 3, "is_polar": false, "nearest_neighbours_Å": {"Cm–Cl": 2.68, "Na–Cl": 2.7, "Cs–Cl": 3.8}, "neighbours": {"Cs": "12 Cl at 3.80 Å [CsCl₁₂ cuboctahedron]", "Na": "6 Cl at 2.70 Å [NaCl₆ octahedron]", "Cm": "6 Cl at 2.68 Å [CmCl₆ octahedron]", "Cl": "1 Cm at 2.68 Å, 1 Na at 2.70 Å and 4 Cs at 3.80 Å"}, "lowest_mixture_of_other_formulas": [{"formula": "Cs2CmCl5", "space_group": "Pnma", "share_of_atoms": 0.8, "formation_energy_eV_per_atom": -2.54, "structure_is_by_analogy": true}, {"formula": "NaCl", "space_group": "Fm-3m", "share_of_atoms": 0.2, "formation_energy_eV_per_atom": -2.147, "structure_is_from": "the Materials Project"}], "energy_above_that_mixture_meV_per_atom": -12}, "structure": {"cell": {"a": 10.753}, "sites": [["Cs", "8c", 0.25, 0.25, 0.25], ["Na", "4a", 0, 0, 0], ["Cm", "4b", 0.5, 0.5, 0.5], ["Cl", "24e", 0.2507, 0, 0]], "relaxed_in": "r²SCAN+rVV10", "before_relaxation": {"source": "a guess, made by putting other elements into another crystal's structure, with its cell estimated from like compounds, by learned potentials and a fit to DFT's volumes", "space_group": "Fm-3m", "cell": {"a": 10.84}, "sites": [["Cs", "8c", 0.25, 0.25, 0.25], ["Na", "4a", 0, 0, 0], ["Cm", "4b", 0.5, 0.5, 0.5], ["Cl", "24e", 0.2516, 0, 0]]}}, "notes_on_the_results": {"notes": ["Another state ties with parallel spins, which are shown by convention.", "Through its 6 Cl, Na shares corners with 6 Cm. Through its 6 Cl, Cm shares corners with 6 Na. That count leaves out Cs.", "The formation energy is relative to bcc Cs, bcc Na, antiferromagnetic distorted double hcp Cm and Cl₂ molecules.", "The relaxed crystal is itself among the listed phases, one built by analogy with a form of Cs₂NaUCl₆.", "The magnetic order is undecided, since the lowest states are too close to rank with confidence. The spins lie 7.6 Å or more apart and hardly couple, so they would be paramagnetic at all but the lowest temperatures.", "The band gap runs from the top of the valence bands at Γ in the majority spin to the bottom of the conduction bands at Γ in the other. The least direct gap within one spin lies at Γ."]}, "run_times": {"relaxation_and_ground_state": ["r²SCAN+rVV10 single point, 7 runs (spin-polarised): from 20 s (10 atoms, 32 k-points, light settings) to 95 s (20 atoms, 16 k-points, light settings) on 4 vCPUs (Intel Xeon), summing to 6.0 min.", "r²SCAN+rVV10 single point (20 atoms, 64 k-points, spin-polarised): 26 s on 16 vCPUs (AMD EPYC).", "r²SCAN+rVV10 relaxation (10 atoms, 3×3×3 k-mesh, spin-polarised, 5 steps): 94 s on 4 vCPUs (Intel Xeon).", "r²SCAN+rVV10 single point with band energies (10 atoms, 128 k-points, bands at 20 k-points, spin-polarised): 19 s on 16 vCPUs (AMD EPYC).", "r²SCAN+rVV10 single point with band energies, 2 runs (10 atoms, spin-polarised): 43 s (3×3×3 k-mesh, bands at 7 k-points) and 82 s (128 k-points, bands at 2 k-points) on 4 vCPUs (Intel Xeon).", "r²SCAN+rVV10+SOC single point with band energies, 2 runs (10 atoms, 3×3×3 k-mesh): 61 s (bands at 7 k-points) and 83 s (with a search for the band edges over many further k-points) on 16 vCPUs.", "Together these used 89 vCPU-minutes."]}}